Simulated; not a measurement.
{"formula": "PtAsS", "space_group": "P2_13", "property": "plasma frequency and Fermi velocity", "method": {"name": "r²SCAN", "program": "The DFT code and BoltzTraP2 26.3.1", "known_error": "In our tests on 28 metals, its plasma frequencies missed the measured ones by 13% in the median and were mostly too high, most of all in the magnets Fe and FeSn, at 1.7 and 2.6 times the measured."}, "notes": ["BoltzTraP2 interpolated the bands from 425 irreducible k-points. The sums over the Fermi surface are at 300 K, without spin–orbit coupling. The plasma frequency is Drude's, unscreened. All electrons are taken to have one mean free path λ, which isn't calculated. Correlations that make electrons heavier are left out."], "structure": {"cell": {"a": 5.987}, "sites": [["Pt", "4a", 0.0018, 0.0018, 0.0018], ["As", "4a", 0.6145, 0.6145, 0.6145], ["S", "4a", 0.3919, 0.3919, 0.3919]], "relaxed_in": "r²SCAN", "starting_structure": "a calculated one from the Materials Project"}, "values": {"plasma_frequency_eV": 3.16, "rms_fermi_velocity_1e5_m_per_s": 3.4, "resistivity_times_mean_free_path_1e-16_ohm_m2": 18.8}, "ground_state": {"method": "r²SCAN", "program": "dft", "energy_above_hull_meV_per_atom": 72, "magnetic_order": "none"}, "notes_on_the_results": {"notes": ["On their own k-mesh, these sums have 0.59 states per eV and atom at the Fermi level."]}, "run_times": {"this_property": ["r²SCAN single point with band energies (12 atoms, 250 k-points, bands at 35 k-points): 19 s on 4 vCPUs (AMD EPYC).", "r²SCAN single point with band energies, 6 runs (12 atoms, 250 k-points): from 11 s (bands at 69 k-points) to 55 s (bands at 320 k-points) on 16 vCPUs, summing to 3.0 min.", "BoltzTraP2, band interpolation and Boltzmann transport, 4 runs (12 atoms, 4 bands): from 2 s (35 irreducible k-points) to 3 s (425 irreducible k-points) on 4 vCPUs (AMD EPYC), summing to 10 s.", "Together these used 51 vCPU-minutes."]}}